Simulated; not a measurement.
{"formula": "AgNiFeF6", "space_group": "P-31c", "property": "Bader charges", "method": {"name": "r²SCAN+U (U = 2.4 eV on Ni and 2.5 eV on Fe), with Bader's analysis of the density", "program": "our DFT code", "known_error": "In our tests on over 100 crystals, our DFT code's and VASP's mean charges of an element differed by 0.01 e in the median, and by about 0.3 e at most, in perchlorates, where our DFT code's match a calculation with all the electrons."}, "notes": ["A Bader charge is not an oxidation state: in a salt it's usually smaller, and in an alloy it also counts how the atoms share the space.", "Our own script averages the atoms' charges, and gives any maximum of the density on a bond between two like atoms of a non-metal or metalloid to those atoms.", "The remaining notes are on the crystal's structure and ground state.", "In our tests on five chlorides and bromides, the gap in r²SCAN with a U was up to 1.5 eV too narrow. We have tested no fluoride, whose gap may be several eV too narrow.", "r²SCAN+U can choose the wrong magnetic order, or give one to a crystal that really has none."], "caution": "The crystal's structure or ground state is in some doubt; see the notes after the results.", "structure": {"cell": {"a": 5.275, "c": 10.195}, "sites": [["Ag", "2b", 0, 0, 0], ["Ni", "2c", "1/3", "2/3", 0.25], ["Fe", "2d", "2/3", "1/3", 0.25], ["F", "12i", 0.0086, 0.3745, 0.6457]], "relaxed_in": "r²SCAN+U (U = 2.4 eV on Ni and 2.5 eV on Fe)", "starting_structure": "a calculated one from the Alexandria database"}, "values": {"mean_charges_e": {"Ag": 0.86, "Ni": 1.49, "Fe": 2.12, "F": -0.74}, "mean_basin_volumes_Å3": {"Ag": 20.1, "Ni": 8.9, "Fe": 7.3, "F": 14.4}}, "ground_state": {"method": "r²SCAN+U", "program": "our DFT code", "energy_above_hull_meV_per_atom": 34, "magnetic_order": "antiferromagnetic", "kind_of_order_is_decided_in_this_method": false}, "notes_on_the_results": {"notes": ["The remaining notes are on the crystal's structure and ground state.", "The magnetic order is undecided, since the lowest states are too close to rank with confidence."]}, "run_times": {"this_property": ["Our DFT code, r²SCAN+U single point with Bader charges (18 atoms, 196 k-points, spin-polarised): 28 s on 16 vCPUs (AMD EPYC)."]}}